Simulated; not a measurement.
{"material": "amorphous SiO₂/largely crystalline HfO₂ with an oxide layer of 75% Sr and 25% Nb", "family": "dipole layers between amorphous silica and largely crystalline hafnia", "design": {"dopant": "Nb", "codopant": "Sr", "share": 75}, "added_cations_1e14_per_cm2": {"Nb": 1.81, "Sr": 5.44}, "method": "Learned potentials made this structure. NEP89 quenched the two films, and PET-MAD relaxed them, and then, with every mass set to 25 u, melted the middle of the stack at 5000 K, held it at 3200 K for 4.5 ps, cooled it to 1400 K in 9 ps and then to 100 K, and relaxed it. r²SCAN at 500 eV (PAW, Γ point, dipole correction) then relaxed it for up to 12 steps, towards 0.12 eV/Å. Atoms tagged 0 stayed where the potentials put them, and those tagged 2 moved as one body. The undoped stacks' and crystalline oxides' values were calculated beforehand in the DFT code, with the same PAW files. A threshold shift is the vacuum step of a blank, which is the same stack with a layer of HfO₂, less this stack's.", "check_against_measurements": "This method missed its check: for six elements, differences between mean shifts were 0.32 V off, where 0.25 was allowed and predicting no change gives 0.44. That supports a large change's direction, and not its size. The other quantities are unchecked. No measured shift was compared for Nb. Measured with Sr alone, in other stacks: the most negative of five caps of unknown dose (Kirsch et al., Applied Physics Letters, 2008), whose shifts were 0.25 to 0.6 V in size (Sivasubramani et al., VLSI Symposium 2007).", "limits": "There is no silicon channel, gate metal or fixed charge, and the layer was put at the interface by hand. The potentials have no explicit long-range electrostatics. PET-MAD's energies favour large dipoles more than r²SCAN's do, so it probably exaggerates differences between layers. The slab's free faces can set its gap. The melt's height is fixed by an assumed volume for each oxide, which the added thickness mostly repeats.", "note": "This is one small glass. Its step scatters from glass to glass by 0.6 to 1.2 V, depending on the layer, so only the mean of many is a prediction. A state's shares are as the DFT code divides it among the atoms, and another division would give other shares.", "zero_of_the_shifts": "The blank only adds HfO₂ to HfO₂, which should shift nothing, yet its vacuum step lies 0.26 ± 0.05 V from that of the stack with no layer, for an unknown cause. So the zero of these shifts is unsure by about that much, and those from the blank were mostly more negative than the measured ones.", "threshold_shift_of_all_cells_V": {"mean": -0.974, "standard_error": 0.083, "cells": 128, "mean_from_the_stack_with_no_layer": -0.709}, "r2SCAN": {"vacuum_step_hafnia_less_silica_eV": -0.894, "slab_gap_eV": 3.72, "highest_filled_state_shares": {"O": 0.94, "Si": 0.05, "Hf": 0.0, "Sr": 0.01, "Nb": 0.0}, "lowest_empty_state_shares": {"O": 0.32, "Si": 0.01, "Hf": 0.03, "Sr": 0.01, "Nb": 0.63}, "threshold_shift_V": -0.122, "largest_force_left_eV_per_angstrom": 0.318, "dopants": {"Nb": {"effective_coordination_number": 4.76, "oxygen_bond_angstrom": 1.934, "share_of_its_oxygens_on_Si": 0.3, "share_of_its_oxygens_on_Hf": 0.4}, "Sr": {"effective_coordination_number": 5.67, "oxygen_bond_angstrom": 2.547, "share_of_its_oxygens_on_Si": 0.43, "share_of_its_oxygens_on_Hf": 0.6}}, "Si_O_Si_bridges": 42, "oxygens_on_one_Si": 12, "O_O_bonds": 0}, "structure_from_the_learned_potentials": {"cell_angstrom": [10.5, 10.5, 30.0], "elements": "O Si O O O Si Si Si Si O O Si O O O O Si O O O O O O Si O Si O O O O O Si O O O O Si O O Si O O Si O Si Si O O O Si Si Si Si O Si Si O Si O O O Si Si O O O O O O O O O O Hf O O O Hf Hf Hf O O O Hf O O O O Hf Hf Hf Hf O Hf Hf O O O O O Hf Hf O O O Hf Hf Hf O O O O O O O Hf O O O O O O O Hf O O Hf Hf Hf O O Hf O O O O Hf O O O O O O Hf Sr Sr Sr O Nb O O O O O Nb O O O Sr O Sr O Sr", "tags": "1001110111111100000110001101011101111010101110000101000111010000011100012222111221212111111121221122212122212222111211122112121221112211221122121111111111111111111", "positions_angstrom": [[7.102, 5.49, 16.169], [4.524, 10.298, 6.148], [1.972, 4.996, 6.694], [3.103, 10.243, 10.211], [1.912, 4.112, 11.047], [1.112, 2.934, 15.067], [3.104, 3.962, 7.264], [8.151, 8.165, 12.947], [6.814, 9.825, 10.795], [9.548, 6.803, 10.639], [5.556, 3.716, 17.394], [8.852, 5.735, 11.584], [1.044, 0.039, 12.065], [6.558, 0.61, 11.74], [4.598, 0.019, 7.786], [3.506, 0.895, 5.484], [0.924, 6.164, 7.159], [7.426, 4.479, 6.541], [9.435, 8.549, 8.858], [4.134, 6.614, 13.259], [6.978, 8.564, 11.857], [1.912, 10.171, 7.089], [0.801, 6.593, 8.728], [9.848, 1.529, 6.492], [8.378, 6.545, 12.916], [7.059, 4.225, 17.182], [3.828, 8.836, 5.924], [9.094, 1.164, 12.295], [4.62, 3.964, 6.597], [3.819, 5.801, 16.101], [3.243, 6.313, 10.705], [10.484, 7.629, 9.642], [3.237, 8.404, 8.442], [1.981, 1.612, 14.789], [3.533, 9.99, 15.651], [1.549, 6.149, 12.72], [2.004, 9.547, 11.204], [7.57, 10.186, 7.741], [7.606, 2.6, 10.408], [2.565, 8.672, 6.968], [9.455, 8.989, 12.504], [9.697, 3.078, 6.898], [7.64, 1.849, 11.859], [1.864, 3.941, 16.117], [2.981, 6.868, 12.195], [2.15, 1.126, 6.367], [9.974, 0.565, 7.805], [9.91, 5.659, 6.775], [6.497, 2.114, 7.128], [3.348, 4.682, 10.363], [7.138, 0.727, 6.557], [10.095, 10.472, 12.853], [8.919, 4.444, 7.246], [8.658, 4.427, 8.865], [4.135, 9.626, 9.07], [7.354, 4.061, 9.765], [5.549, 9.375, 9.874], [1.028, 4.616, 12.288], [6.092, 4.233, 8.743], [1.025, 8.602, 10.351], [2.488, 2.455, 7.263], [8.942, 10.105, 8.623], [6.124, 3.7, 7.2], [1.508, 7.546, 6.485], [8.492, 1.073, 5.712], [4.576, 4.047, 11.103], [8.222, 10.29, 10.086], [7.447, 5.133, 11.006], [3.309, 4.565, 8.729], [6.03, 0.002, 5.612], [0.724, 1.404, 5.635], [1.08, 3.812, 13.684], [3.649, 2.812, 22.698], [5.399, 3.928, 22.979], [0.152, 5.339, 22.497], [5.392, 5.299, 24.448], [6.394, 10.462, 18.598], [7.087, 9.024, 19.846], [7.35, 5.534, 20.395], [7.152, 1.346, 24.088], [7.15, 0.089, 22.507], [5.734, 0.831, 15.694], [1.898, 0.049, 24.46], [9.792, 2.566, 17.805], [7.146, 8.063, 22.689], [0.246, 9.326, 18.765], [2.014, 9.192, 20.804], [9.559, 6.951, 16.408], [7.556, 7.444, 16.267], [2.426, 2.377, 18.712], [0.094, 5.037, 20.365], [3.711, 5.072, 20.303], [3.637, 5.339, 22.497], [10.475, 0.148, 20.221], [8.902, 3.927, 22.982], [8.896, 5.302, 24.449], [0.861, 1.396, 17.785], [9.162, 1.421, 19.374], [8.904, 0.05, 24.459], [5.399, 0.05, 24.462], [5.396, 9.18, 22.989], [3.624, 0.086, 20.451], [3.646, 0.088, 22.505], [3.497, 1.908, 17.1], [0.151, 2.812, 22.7], [3.642, 6.59, 24.083], [1.9, 3.93, 22.985], [2.353, 8.07, 19.058], [0.151, 0.09, 22.501], [0.145, 8.064, 22.692], [5.403, 2.492, 24.508], [1.892, 7.743, 24.512], [5.532, 4.315, 20.756], [4.17, 1.83, 19.75], [7.919, 2.871, 16.898], [3.65, 1.343, 24.088], [7.569, 8.421, 14.438], [3.52, 9.708, 18.56], [1.952, 4.191, 20.874], [1.902, 2.492, 24.516], [5.397, 7.74, 24.51], [6.454, 7.183, 19.975], [7.234, 2.785, 13.076], [7.144, 6.593, 24.078], [8.863, 4.09, 20.928], [7.142, 5.338, 22.493], [5.029, 10.102, 17.145], [8.897, 9.18, 22.985], [0.151, 1.341, 24.089], [1.743, 1.188, 20.276], [0.351, 3.885, 18.729], [10.0, 7.522, 18.28], [7.153, 2.813, 22.695], [8.892, 7.742, 24.509], [7.562, 4.549, 18.675], [3.76, 6.853, 19.628], [1.895, 9.18, 22.986], [3.645, 8.063, 22.698], [8.847, 9.401, 20.809], [5.345, 9.532, 20.877], [1.896, 5.3, 24.459], [8.9, 2.493, 24.515], [9.113, 6.436, 19.824], [0.145, 6.594, 24.082], [1.202, 10.134, 16.231], [8.048, 1.467, 14.905], [6.639, 2.21, 19.632], [1.006, 6.619, 19.526], [3.862, 4.088, 16.542], [10.152, 2.674, 15.697], [3.22, 4.254, 18.514], [2.788, 8.514, 12.22], [4.246, 0.627, 13.264], [10.1, 0.049, 14.439], [3.958, 1.297, 14.859], [8.078, 8.298, 18.058], [4.36, 3.263, 14.842], [5.783, 8.426, 16.468], [4.947, 8.822, 13.91], [9.94, 4.607, 11.928], [5.611, 4.59, 13.078], [1.498, 7.782, 17.247], [1.459, 6.246, 15.425]]}, "structure_after_r2SCAN": {"cell_angstrom": [10.5, 10.5, 30.0], "elements": "O Si O O O Si Si Si Si O O Si O O O O Si O O O O O O Si O Si O O O O O Si O O O O Si O O Si O O Si O Si Si O O O Si Si Si Si O Si Si O Si O O O Si Si O O O O O O O O O O Hf O O O Hf Hf Hf O O O Hf O O O O Hf Hf Hf Hf O Hf Hf O O O O O Hf Hf O O O Hf Hf Hf O O O O O O O Hf O O O O O O O Hf O O Hf Hf Hf O O Hf O O O O Hf O O O O O O Hf Sr Sr Sr O Nb O O O O O Nb O O O Sr O Sr O Sr", "tags": "1001110111111100000110001101011101111010101110000101000111010000011100012222111221212111111121221122212122212222111211122112121221112211221122121111111111111111111", "positions_angstrom": [[7.674, 6.247, 16.7], [4.524, 10.298, 6.148], [1.972, 4.996, 6.694], [3.111, 10.28, 10.189], [1.884, 4.193, 11.034], [1.553, 3.139, 15.074], [3.104, 3.962, 7.264], [8.204, 8.277, 12.941], [6.816, 9.89, 10.786], [9.613, 6.849, 10.672], [6.218, 4.111, 16.703], [8.866, 5.806, 11.596], [1.046, 0.162, 11.989], [6.554, 0.705, 11.672], [4.598, 0.019, 7.786], [3.506, 0.895, 5.484], [0.924, 6.164, 7.159], [7.426, 4.479, 6.541], [9.435, 8.549, 8.858], [4.114, 6.762, 13.289], [7.042, 8.652, 11.85], [1.912, 10.171, 7.089], [0.801, 6.593, 8.728], [9.848, 1.529, 6.492], [8.37, 6.642, 12.904], [7.574, 4.746, 17.274], [3.828, 8.836, 5.924], [9.084, 1.24, 12.339], [4.62, 3.964, 6.597], [4.258, 6.158, 15.997], [3.256, 6.37, 10.716], [10.509, 7.659, 9.632], [3.237, 8.404, 8.442], [2.459, 1.853, 14.744], [3.977, 10.424, 15.903], [1.58, 6.19, 12.746], [1.987, 9.619, 11.173], [7.57, 10.186, 7.741], [7.634, 2.666, 10.434], [2.565, 8.672, 6.968], [9.543, 9.084, 12.575], [9.697, 3.078, 6.898], [7.629, 1.912, 11.885], [2.26, 4.316, 15.951], [2.977, 6.963, 12.193], [2.15, 1.126, 6.367], [9.974, 0.565, 7.805], [9.91, 5.659, 6.775], [6.497, 2.114, 7.128], [3.33, 4.732, 10.363], [7.138, 0.727, 6.557], [10.152, 10.592, 12.874], [8.919, 4.444, 7.246], [8.658, 4.427, 8.865], [4.135, 9.626, 9.07], [7.358, 4.097, 9.766], [5.554, 9.393, 9.875], [1.033, 4.675, 12.309], [6.092, 4.233, 8.743], [1.034, 8.676, 10.29], [2.488, 2.455, 7.263], [8.942, 10.105, 8.623], [6.124, 3.7, 7.2], [1.508, 7.546, 6.485], [8.492, 1.073, 5.712], [4.561, 4.1, 11.104], [8.243, 10.327, 10.08], [7.471, 5.216, 10.972], [3.309, 4.565, 8.729], [6.03, 0.002, 5.612], [0.724, 1.404, 5.635], [1.085, 3.79, 13.657], [4.276, 3.466, 22.758], [6.026, 4.583, 23.039], [0.78, 5.993, 22.557], [6.02, 5.954, 24.508], [7.032, 11.079, 18.674], [7.748, 9.603, 19.903], [7.921, 5.971, 20.386], [7.779, 2.0, 24.148], [7.777, 0.743, 22.566], [6.195, 1.328, 15.721], [2.525, 0.703, 24.52], [10.413, 3.042, 17.954], [7.774, 8.717, 22.749], [0.892, 9.814, 18.8], [2.574, 9.823, 20.864], [10.112, 7.7, 16.317], [8.085, 8.099, 16.4], [3.028, 2.968, 18.88], [0.723, 5.588, 20.378], [4.343, 5.632, 20.321], [4.265, 5.994, 22.557], [11.203, 0.73, 20.192], [9.53, 4.581, 23.042], [9.523, 5.956, 24.509], [1.438, 1.768, 18.192], [9.714, 2.004, 19.509], [9.532, 0.704, 24.518], [6.027, 0.704, 24.522], [6.024, 9.834, 23.049], [4.224, 0.653, 20.534], [4.273, 0.742, 22.565], [3.941, 2.453, 17.164], [0.779, 3.466, 22.759], [4.27, 7.245, 24.142], [2.527, 4.584, 23.045], [2.896, 8.629, 19.128], [0.778, 0.744, 22.561], [0.773, 8.718, 22.752], [6.03, 3.146, 24.568], [2.519, 8.397, 24.572], [6.111, 4.897, 20.922], [4.811, 2.372, 19.792], [8.799, 3.766, 16.852], [4.278, 1.997, 24.148], [7.657, 8.57, 14.428], [4.094, 10.248, 18.687], [2.593, 4.773, 20.888], [2.529, 3.146, 24.576], [6.024, 8.394, 24.57], [7.217, 7.729, 20.063], [7.247, 2.899, 13.074], [7.772, 7.247, 24.138], [9.483, 4.687, 20.982], [7.769, 5.992, 22.553], [5.578, 10.746, 17.311], [9.525, 9.834, 23.045], [0.779, 1.995, 24.149], [2.415, 1.835, 20.499], [1.09, 4.357, 18.784], [10.591, 8.031, 18.249], [7.781, 3.467, 22.755], [9.52, 8.396, 24.569], [7.543, 4.696, 18.879], [4.319, 7.438, 19.737], [2.522, 9.834, 23.046], [4.272, 8.717, 22.758], [9.497, 10.0, 20.845], [6.01, 10.176, 20.94], [2.523, 5.954, 24.519], [9.528, 3.147, 24.575], [9.651, 6.555, 19.316], [0.772, 7.248, 24.142], [1.519, 10.646, 16.297], [8.493, 2.068, 14.958], [7.32, 2.533, 20.253], [1.471, 7.315, 19.786], [4.358, 4.413, 16.419], [10.8, 2.582, 15.939], [3.972, 4.786, 18.494], [2.702, 8.585, 12.225], [4.637, 0.534, 13.377], [10.291, 0.279, 14.446], [4.425, 1.519, 14.808], [8.755, 8.983, 18.135], [4.584, 3.525, 14.688], [6.307, 9.036, 16.715], [5.089, 8.776, 14.37], [9.93, 4.672, 11.995], [5.712, 4.818, 12.946], [2.068, 8.13, 17.341], [1.897, 6.658, 15.416]]}, "run_times": ["melt and quench of 2 cells with the learned potential PET-MAD, 64 runs (163 atoms): 3,030 to 8,620 s each on 4 vCPUs (AMD EPYC, Intel Xeon).", "r²SCAN relaxation, 128 runs (163 atoms): 146 to 1,236 s each on 16 vCPUs (AMD EPYC, Intel Xeon).", "HSE06 single point, 4 runs (163 atoms): 432 to 804 s each on 16 vCPUs (AMD EPYC)."]}